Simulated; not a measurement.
{"formula": "Cr4AlC2P", "space_group": "P-6m2", "property": "orbital make-up of the electronic states", "method": {"name": "r²SCAN, with Löwdin's projections of the states", "program": "our DFT code", "known_error": "In our tests on 61 crystals, our DFT code and VASP agreed within 0.05 eV on a centre and 1 point on a share nine times in ten, but another choice of orbitals often changes a share by 10 to 60% of itself, and typically moves a centre by 0.1 eV, or by 0.3 for an early metal's d and 0.7 for a metal's p."}, "notes": ["Our DFT code projects the states on free atoms' orbitals, made orthogonal by Löwdin's method, and our own script averages over energy, so counts and shares are approximate.", "A shell's centre is the mean energy of the middle 80% of its filled states, over all its element's atoms, and its marks are the means around their 10% and 90% points. Its count includes its share of the bonds, so a formally empty shell has one too.", "Energies are from the Fermi level, and states are counted down to −17 eV. A shell may have gaps between its marks, so its centre is a mean and needn't be a level. Weight in a distant band can pull a mark far out, and the centre too.", "Densities of states are of both spins, and are converged to about 5%, except beside narrow peaks and in dips. Those at the Fermi level are averaged over about 0.1 eV, so beside a steep edge they take in its tail.", "The rest of the states lies in shells that aren't named, such as most elements' outer s, or in no orbital, as between the atoms. Most metals' empty p shells aren't projected on, so their neighbours' counts and shares take in part of that weight.", "The remaining notes are on the crystal's structure and ground state.", "r²SCAN puts the magnetic metals Cr, Fe and Co too low in energy beside many of their compounds, so one that has been made can seem unstable, most of all where that element is among its competing phases.", "r²SCAN can give a metal moments that are too large, or that the real one lacks, and can choose the wrong order."], "caution": "The crystal's structure or ground state is in some doubt; see the notes after the results.", "values": {"filled_shells": {"Cr 3d": {"electrons_per_atom": 5.1, "centre_eV": -2.72, "lower_mark_eV": -6.7, "upper_mark_eV": -0.5}, "Al 3p": {"electrons_per_atom": 2.2, "centre_eV": -3.63, "lower_mark_eV": -7.5, "upper_mark_eV": -1.4}, "C 2p": {"electrons_per_atom": 3.3, "centre_eV": -4.69, "lower_mark_eV": -6.5, "upper_mark_eV": -2.6}, "P 3p": {"electrons_per_atom": 3.5, "centre_eV": -4.64, "lower_mark_eV": null, "upper_mark_eV": -1.5}}, "states_at_the_fermi_level_per_eV_per_atom": 0.52, "mean_states_per_eV_per_atom_in_ranges_from_the_fermi_level": {"−1.5 to 0 eV": 0.64, "−0.3 to 0 eV": 0.61, "0 to 0.3 eV": 0.5, "0 to 1.5 eV": 0.57}, "shares_at_the_fermi_level_percent": {"Cr 3d": 83, "C 2p": 6, "P 3p": 4, "Al 3p": 3, "the rest": 4}, "states_at_the_fermi_level_per_eV_per_atom_of_its_element": {"Cr 3d": 0.86, "Al 3p": 0.14, "C 2p": 0.12, "P 3p": 0.16}}, "structure": {"cell": {"a": 2.934, "c": 11.969}, "sites": [["Cr", "2g", 0, 0, 0.3593], ["Cr", "2h", "1/3", "2/3", 0.1754], ["Al", "1a", 0, 0, 0], ["C", "2i", "2/3", "1/3", 0.2626], ["P", "1d", "1/3", "2/3", 0.5]], "relaxed_in": "r²SCAN", "starting_structure": "a calculated one from the Open Quantum Materials Database"}, "ground_state": {"method": "r²SCAN", "program": "our DFT code", "energy_above_hull_meV_per_atom": 61, "magnetic_order": "antiferromagnetic"}, "notes_on_the_results": {"notes": ["Part of P 3p lies far down, among the s bands, which pull its lower mark down to −8.0 eV, so that isn't given as a value.", "Within 1.5 eV of the Fermi level the density of states, per eV and atom and averaged over about 0.1 eV, is highest (0.75) at −0.30 eV. Within 1.5 eV of the Fermi level it is lowest (0.48) at +0.55 eV.", "The remaining notes are on the crystal's structure and ground state.", "In its magnetic order, a distortion strains the crystal by up to 0.5% and shifts atoms by up to 0.03 Å, which is averaged out in the structure that is given."]}, "run_times": {"this_property": ["Our DFT code, r²SCAN single point with density of states (32 atoms, 126 k-points, 858-point k-mesh for the density of states, spin-polarised): 7.3 min on 16 vCPUs (AMD EPYC)."]}}